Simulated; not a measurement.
{"subject": "A step of wet etching: the Ge–Si bond of Ge(OH)₃–SiH₃, attacked in water by F⁻, with 3 further water molecules", "context": "The cluster is a free molecule that stands for one site of SiGe, with no lattice to hold it. The etchant is met in ammonium fluoride and buffered HF. Clusters and etchants are crossed systematically, so this needn't be a workable etch, and one step's rate isn't a film's etch rate.", "cluster_smiles": "[OH][Ge:1]([OH])([OH])[SiH3:2]", "etchant_smiles": "[F-:3]", "numbered_atoms": "1 is the centre, 2 leaves it, and 3 or an atom like it attacks. Protons on N, O, S and halogens are free to move, so the names are of the starting forms.", "total_charge": -1, "method": {"search": "A learned potential (OrbMol-v2), with a correction for the solvent that we fitted to DFT, searched at random for the complexes, intermediates and saddles, with protons passing directly or by way of the other molecules. It kept only paths on which the named etchant breaks the named bond, though a water may bind the centre too, and which leave the cluster's other bonds whole. So an attack by another of the molecules, on another bond or on a capping group may be faster. Most of that search ran on a quicker network that we taught to copy the potential, which then refined the lowest. All structures are closed shells, so no path by way of radicals, or of the solid's own electrons and holes, was searched.", "structures_and_vibrations": "B3LYP-D4 in PySCF, in a C-PCM continuum of water with SMD's radii (but at least 2 Å for metals), then converged the lowest candidates, followed each saddle downhill to both its ends by relaxations in short steps, and gave the vibrations, by differences of its forces. Its basis is def2-SVP on H to F, and def2-TZVP on heavier atoms without the main groups' f functions, with diffuse functions on N, chalcogens and halogens. Every structure, vibration and energy here is from DFT or beyond. ", "energies": "Final energies are single points by PySCF, in the def2-TZVPD basis with density fitting, in SMD's continuum of water at 25 °C, with SMD18's radii for Br and I and at least 2 Å for each metal. Elements past Kr have def2's scalar-relativistic core potentials, and there is no other relativity, no spin–orbit coupling and no counterpoise correction. The second continuum is C-PCM, with 1.2 times the van der Waals radii (1.32 Å for H, and at least 2.4 Å for metals) and no surface tensions. The values in a vacuum are on the same structures. There most ions with two or more negative charges don't bind their last electrons, which only the basis holds in. CCSD(T) is a composite estimate of its basis limit in a vacuum, with ωB97M-V's solvation energy added: Hartree–Fock in quadruple zeta, MP2's correlation extrapolated from triple and quadruple zeta (both by PySCF), and Psi4's DLPNO-CCSD(T) less its local MP2 in triple zeta, with its normal cut-offs, but for a tight one on pairs and looser ones on triples. The bases are jun-cc-pV(n+d)Z for H, B to F and Al to Cl, cc-pwCVnZ for the d block, and aug-cc-pwCVnZ less its highest diffuse shell for the heavier p block, with core potentials from Cu on. The d block's outer cores and the heavier p block's d shells are correlated, and other cores are frozen. On 14 small reactions of ours, the local approximation was 0.014 eV (0.6% of their mean size) from canonical CCSD(T) on average, and at most 0.04 eV (3%), and bound every complex a little too weakly.", "charges_and_bond_orders": "Charges, Wiberg's bond orders (both in intrinsic atomic orbitals) and frontier levels are ωB97M-V's in SMD. Atoms are numbered by their lines in that point's own structure, and angles are in degrees.", "free_energies": "A free energy adds to each method's energy the zero-point and thermal terms of a rigid rotor and harmonic oscillator, with Grimme's free-rotor entropy for soft modes, at 1 mol/L. Each state is the lowest arrangement that was found for it, with no symmetry number or entropy of conformers, so values are for one bond. Changes of conformer and of hydrogen bonds, the moves of protons away from an intermediate's centre or within the reactants' and products' complexes, and a metal's uptake of water are all taken to be fast.", "barriers_and_rates": "The barrier is the largest rise in free energy along the path, from the separate reactants, their complex, or any intermediate that is reached before that rise's top. B3LYP-D4, with estimated thermal terms, judges which minima off the path are so reached. But where such a minimum seemed deep enough to raise the barrier, and its way in lay within about 30 kJ/mol of that top, ωB97M-V at 25 °C settles it for all methods. Every method's barrier is along the path that is lowest by ωB97M-V, which needn't be its own lowest. Rates are Eyring's, with no tunnelling or recrossing. The continuum is that of pure water at 25 °C at every temperature, which is a rough stand-in for a hot or concentrated bath, and its own entropy is counted in the energy. Bringing molecules together costs a gas's entropy here, so a barrier from the separate reactants probably grows too fast with temperature, by roughly 15 kJ/mol in 100 K, and these rates give no reliable activation energy."}, "known_errors": "These calculations missed their check against measurements, in every method. On 31 measured rates of molecules in water, ωB97M-V's barriers are 13 kJ/mol (17%) off on average, which is over a hundredfold in rate. It orders 49 of 53 clearly different pairs of molecules' rates rightly, but its differences are about as far off as the measured ones are large. Against 19 etch rates of Si, Ge and their compounds, each taken as one site's barrier, it's 27 kJ/mol (30%) off, and orders only 16 of 21 clear pairs rightly, so it doesn't predict selectivities. Its 22 activation energies are 30 kJ/mol (51%) too low on average. No molecule tested an oxidation, fluoride's attack on Si, or any bond of Si or Ge but Si–O, and nothing tested HfO₂, ZrO₂, a low-k film or any III–V compound but AlN. For bonds of Ge, ωB97M-V rightly makes SiGe slower than Si in TMAH, but with a barrier 40 kJ/mol (46%) too high. That of Ge in H₂O₂ is 57 (83%) too high, which wrongly makes it slower than Si there, though it really etches far faster. In our own tests, three new searches in place of the one, with an earlier and less thorough way of following them up, moved 102 barriers by 4 kJ/mol (6%) on average, 13 of them by over 10, and by at most 26. Converging and vibrating the structures again in a triple-zeta basis on every atom moved 21 smaller cases' barriers by 1.2 kJ/mol (1.4%) on average, and by at most 4. The forces leave out the grid's response. Adding it, on a finer grid, moved 34 structures' free energies by 0.3 kJ/mol on average (0.4% of a typical barrier), and by at most 3.", "separate_reactants": {"about": "The zero of every level is the cluster alone at 1 mol/L, and the etchant together with its waters at 1 mol/L, each in the continuum.", "cluster": {"centre": "Ge2", "centre's_charge": 1.35, "centre's_neighbours": [{"atoms": "Ge2–Si5", "group": "SiH₃, which leaves", "length_ang": 2.4, "bond_order": 0.9, "charge": 0.41}, {"atoms": "Ge2–O1", "group": "OH", "length_ang": 1.802, "bond_order": 0.75, "charge": -0.89, "hydrogen_bonds_accepted": 0, "angle_from_the_leaving_atom": 115}, {"atoms": "Ge2–O3", "group": "OH", "length_ang": 1.795, "bond_order": 0.76, "charge": -0.88, "hydrogen_bonds_accepted": 0, "angle_from_the_leaving_atom": 117}, {"atoms": "Ge2–O4", "group": "OH", "length_ang": 1.808, "bond_order": 0.73, "charge": -0.89, "hydrogen_bonds_accepted": 0, "angle_from_the_leaving_atom": 114}], "highest_filled_eV": -10.209, "lowest_empty_eV": 0.716}, "etchant_with_its_waters": {"molecules": "F⁻ + 3 H₂O", "highest_filled_eV": -11.043, "imaginary_modes_counted_as_real_per_cm": ["44i"]}}, "mechanism": "associative: the centre takes a new group, and the bond breaks afterwards", "lowest_path_found": [{"point": "the reactants' complex", "molecules": "GeSiH₆O₃ + F⁻ + 3 H₂O", "free_energy_at_25_C_kJ_per_mol": {"ωB97M-V": 22.5, "PBE0-D3(BJ)": 19.0, "r²SCAN-D4": 14.2, "LC-ωPBE-D3(BJ)": 27.1, "CCSD(T)": 27.0, "ωB97M-V in C-PCM": 11.1}, "energy_without_thermal_terms_by_ωB97M-V_kJ_per_mol": -56.8, "centre": "Ge2", "centre's_charge": 1.29, "centre's_neighbours": [{"atoms": "Ge2–Si5", "group": "SiH₃, which leaves", "length_ang": 2.386, "bond_order": 0.94, "charge": 0.43}, {"atoms": "Ge2–O1", "group": "OH", "length_ang": 1.802, "bond_order": 0.77, "charge": -0.92, "hydrogen_bonds_accepted": 0, "angle_from_the_leaving_atom": 110}, {"atoms": "Ge2–O3", "group": "OH", "length_ang": 1.795, "bond_order": 0.79, "charge": -0.92, "hydrogen_bonds_accepted": 0, "angle_from_the_leaving_atom": 112}, {"atoms": "Ge2–O4", "group": "OH", "length_ang": 1.805, "bond_order": 0.76, "charge": -0.91, "hydrogen_bonds_accepted": 0, "angle_from_the_leaving_atom": 110}]}, {"point": "saddle 1", "what": "Between the two ends of its descents, Ge2–F6 forms.", "unstable_mode_per_cm": "71i", "that_mode_mostly_changes": ["Ge2–F6"], "free_energy_at_25_C_kJ_per_mol": {"ωB97M-V": 35.7, "PBE0-D3(BJ)": 40.8, "r²SCAN-D4": 32.5, "LC-ωPBE-D3(BJ)": 44.3, "CCSD(T)": 45.5, "ωB97M-V in C-PCM": 23.5}, "energy_without_thermal_terms_by_ωB97M-V_kJ_per_mol": -40.4, "centre": "Ge2", "centre's_charge": 1.31, "centre's_neighbours": [{"atoms": "Ge2–Si5", "group": "SiH₃, which leaves", "length_ang": 2.375, "bond_order": 0.92, "charge": 0.45}, {"atoms": "Ge2–O1", "group": "OH", "length_ang": 1.824, "bond_order": 0.72, "charge": -0.9, "hydrogen_bonds_accepted": 0, "angle_from_the_leaving_atom": 108}, {"atoms": "Ge2–O3", "group": "OH", "length_ang": 1.823, "bond_order": 0.7, "charge": -0.86, "hydrogen_bonds_accepted": 1, "angle_from_the_leaving_atom": 119}, {"atoms": "Ge2–O4", "group": "OH", "length_ang": 1.811, "bond_order": 0.73, "charge": -0.87, "hydrogen_bonds_accepted": 1, "angle_from_the_leaving_atom": 119}, {"atoms": "Ge2–F6", "group": "F", "length_ang": 2.468, "bond_order": 0.14, "charge": -0.73, "hydrogen_bonds_accepted": 1, "angle_from_the_leaving_atom": 73}]}, {"point": "intermediate 1", "what": "an adduct", "molecules": "GeSiH₆O₃F⁻ + 3 H₂O", "free_energy_at_25_C_kJ_per_mol": {"ωB97M-V": 30.0, "PBE0-D3(BJ)": 34.7, "r²SCAN-D4": 24.4, "LC-ωPBE-D3(BJ)": 40.2, "CCSD(T)": 43.1, "ωB97M-V in C-PCM": 14.8}, "energy_without_thermal_terms_by_ωB97M-V_kJ_per_mol": -48.8, "centre": "Ge2", "centre's_charge": 1.35, "centre's_neighbours": [{"atoms": "Ge2–Si5", "group": "SiH₃, which leaves", "length_ang": 2.392, "bond_order": 0.9, "charge": 0.39}, {"atoms": "Ge2–O1", "group": "OH", "length_ang": 1.902, "bond_order": 0.57, "charge": -0.89, "hydrogen_bonds_accepted": 1, "angle_from_the_leaving_atom": 101}, {"atoms": "Ge2–O3", "group": "OH", "length_ang": 1.834, "bond_order": 0.68, "charge": -0.86, "hydrogen_bonds_accepted": 1, "angle_from_the_leaving_atom": 121}, {"atoms": "Ge2–O4", "group": "OH", "length_ang": 1.829, "bond_order": 0.69, "charge": -0.85, "hydrogen_bonds_accepted": 1, "angle_from_the_leaving_atom": 122}, {"atoms": "Ge2–F6", "group": "F", "length_ang": 1.985, "bond_order": 0.38, "charge": -0.7, "hydrogen_bonds_accepted": 0, "angle_from_the_leaving_atom": 86}]}, {"point": "saddle 2", "what": "Between the two ends of its descents, Ge2–Si5 breaks.", "unstable_mode_per_cm": "119i", "that_mode_mostly_changes": ["Ge2–Si5"], "free_energy_at_25_C_kJ_per_mol": {"ωB97M-V": 140.9, "PBE0-D3(BJ)": 138.1, "r²SCAN-D4": 134.5, "LC-ωPBE-D3(BJ)": 160.1, "CCSD(T)": 152.6, "ωB97M-V in C-PCM": 125.6}, "energy_without_thermal_terms_by_ωB97M-V_kJ_per_mol": 71.7, "centre": "Ge2", "centre's_charge": 1.77, "centre's_neighbours": [{"atoms": "Ge2–Si5", "group": "SiH₃, which leaves", "length_ang": 3.488, "bond_order": 0.13, "charge": -0.25}, {"atoms": "Ge2–O1", "group": "OH", "length_ang": 1.776, "bond_order": 0.79, "charge": -0.87, "hydrogen_bonds_accepted": 0, "angle_from_the_leaving_atom": 70}, {"atoms": "Ge2–O3", "group": "OH", "length_ang": 1.773, "bond_order": 0.77, "charge": -0.85, "hydrogen_bonds_accepted": 1, "angle_from_the_leaving_atom": 84}, {"atoms": "Ge2–O4", "group": "OH", "length_ang": 1.761, "bond_order": 0.82, "charge": -0.89, "hydrogen_bonds_accepted": 0, "angle_from_the_leaving_atom": 88}, {"atoms": "Ge2–F6", "group": "F", "length_ang": 1.782, "bond_order": 0.59, "charge": -0.6, "hydrogen_bonds_accepted": 0, "angle_from_the_leaving_atom": 168}]}, {"point": "intermediate 2", "what": "an intermediate with the bond broken and a new group on the centre", "molecules": "GeH₃O₃F + SiH₃⁻ + 3 H₂O", "free_energy_at_25_C_kJ_per_mol": {"ωB97M-V": 132.4, "PBE0-D3(BJ)": 126.1, "r²SCAN-D4": 121.1, "LC-ωPBE-D3(BJ)": 148.6, "CCSD(T)": 140.6, "ωB97M-V in C-PCM": 119.7}, "energy_without_thermal_terms_by_ωB97M-V_kJ_per_mol": 65.5, "centre": "Ge2", "centre's_charge": 1.83, "centre's_neighbours": [{"atoms": "Ge2–Si5", "group": "SiH₃, which leaves", "length_ang": 4.224, "bond_order": 0, "charge": -0.25}, {"atoms": "Ge2–O1", "group": "OH", "length_ang": 1.762, "bond_order": 0.81, "charge": -0.88, "hydrogen_bonds_accepted": 0, "angle_from_the_leaving_atom": 48}, {"atoms": "Ge2–O3", "group": "OH", "length_ang": 1.77, "bond_order": 0.78, "charge": -0.86, "hydrogen_bonds_accepted": 1, "angle_from_the_leaving_atom": 84}, {"atoms": "Ge2–O4", "group": "OH", "length_ang": 1.757, "bond_order": 0.82, "charge": -0.89, "hydrogen_bonds_accepted": 0, "angle_from_the_leaving_atom": 97}, {"atoms": "Ge2–F6", "group": "F", "length_ang": 1.763, "bond_order": 0.62, "charge": -0.58, "hydrogen_bonds_accepted": 0, "angle_from_the_leaving_atom": 151}]}, {"point": "saddle 3", "what": "Between the two ends of its descents, H12 moves from O4 to Si5.", "unstable_mode_per_cm": "633i", "that_mode_mostly_changes": ["Si5–H12", "O4–H12"], "free_energy_at_25_C_kJ_per_mol": {"ωB97M-V": 134.8, "PBE0-D3(BJ)": 128.8, "r²SCAN-D4": 118.9, "LC-ωPBE-D3(BJ)": 150.4, "CCSD(T)": 142.8, "ωB97M-V in C-PCM": 120.9}, "energy_without_thermal_terms_by_ωB97M-V_kJ_per_mol": 79.5, "centre": "Ge2", "centre's_charge": 1.81, "centre's_neighbours": [{"atoms": "Ge2–Si5", "group": "SiH₃, which leaves", "length_ang": 4.137, "bond_order": 0, "charge": -0.11}, {"atoms": "Ge2–O1", "group": "OH", "length_ang": 1.757, "bond_order": 0.83, "charge": -0.89, "hydrogen_bonds_accepted": 0, "angle_from_the_leaving_atom": 154}, {"atoms": "Ge2–O3", "group": "OH", "length_ang": 1.788, "bond_order": 0.73, "charge": -0.84, "hydrogen_bonds_accepted": 1, "angle_from_the_leaving_atom": 78}, {"atoms": "Ge2–O4", "group": "OH", "length_ang": 1.744, "bond_order": 0.87, "charge": -0.9, "hydrogen_bonds_accepted": 1, "angle_from_the_leaving_atom": 43}, {"atoms": "Ge2–F6", "group": "F", "length_ang": 1.772, "bond_order": 0.61, "charge": -0.58, "hydrogen_bonds_accepted": 0, "angle_from_the_leaving_atom": 100}], "other_changing_bonds": [{"atoms": "O4–H12", "length_ang": 1.143, "bond_order": 0.48}, {"atoms": "Si5–H12", "length_ang": 1.95, "bond_order": 0.43}]}, {"point": "the products' complex", "molecules": "GeH₄O₄F⁻ + SiH₄ + 2 H₂O", "free_energy_at_25_C_kJ_per_mol": {"ωB97M-V": -8.8, "PBE0-D3(BJ)": 12.8, "r²SCAN-D4": -8.6, "LC-ωPBE-D3(BJ)": 4.5, "CCSD(T)": 8.0, "ωB97M-V in C-PCM": -18.3}, "energy_without_thermal_terms_by_ωB97M-V_kJ_per_mol": -76.0, "centre": "Ge2", "centre's_charge": 1.75, "centre's_neighbours": [{"atoms": "Ge2–Si5", "group": "SiH₄, which leaves", "length_ang": 4.542, "bond_order": 0, "charge": 0.57}, {"atoms": "Ge2–O1", "group": "OH", "length_ang": 1.819, "bond_order": 0.68, "charge": -0.86, "hydrogen_bonds_accepted": 1}, {"atoms": "Ge2–O3", "group": "OH", "length_ang": 1.81, "bond_order": 0.71, "charge": -0.9, "hydrogen_bonds_accepted": 0}, {"atoms": "Ge2–O4", "group": "OH", "length_ang": 1.862, "bond_order": 0.6, "charge": -0.88, "hydrogen_bonds_accepted": 1}, {"atoms": "Ge2–F6", "group": "F", "length_ang": 1.906, "bond_order": 0.45, "charge": -0.67, "hydrogen_bonds_accepted": 0}, {"atoms": "Ge2–O7", "group": "OH", "length_ang": 1.806, "bond_order": 0.71, "charge": -0.89, "hydrogen_bonds_accepted": 0}]}], "barrier": {"at_25_C_kJ_per_mol": {"ωB97M-V": 140.9, "PBE0-D3(BJ)": 138.1, "r²SCAN-D4": 134.5, "LC-ωPBE-D3(BJ)": 160.1, "CCSD(T)": 152.6, "ωB97M-V in C-PCM": 125.6}, "range_over_the_methods_kJ_per_mol": 34.5, "that_range_as_percent_of_ωB97M-V's_barrier": 24, "by_ωB97M-V_it_runs": "from the separate reactants to saddle 2", "its_parts_by_ωB97M-V_kJ_per_mol": {"energy_in_a_vacuum": -41.1, "the_continuum": 112.8, "zero_point_energy": 9.1, "thermal_enthalpy": -4.7, "minus_T_times_entropy": 64.8}, "the_same_rise_by_the_structures'_B3LYP-D4_kJ_per_mol": 166.4}, "rates": [{"celsius": 25, "barrier_by_ωB97M-V_kJ_per_mol": 140.9, "log10_of_the_rate_per_second_with_1_mol_per_L_of_etchant": {"ωB97M-V": -11.9, "PBE0-D3(BJ)": -11.4, "r²SCAN-D4": -10.8, "LC-ωPBE-D3(BJ)": -15.3, "CCSD(T)": -13.9, "ωB97M-V in C-PCM": -9.2}, "log10_of_the_dilute_rate_constant_from_the_separate_reactants_by_ωB97M-V_L_per_mol_s": -11.9}, {"celsius": 80, "barrier_by_ωB97M-V_kJ_per_mol": 152.5, "log10_of_the_rate_per_second_with_1_mol_per_L_of_etchant": {"ωB97M-V": -9.7, "PBE0-D3(BJ)": -9.3, "r²SCAN-D4": -8.7, "LC-ωPBE-D3(BJ)": -12.5, "CCSD(T)": -11.4, "ωB97M-V in C-PCM": -7.4}}], "net_reaction": {"about": "That bond's reaction with the neutral reagent, between separate molecules in the continuum with no explicit water, each at 1 mol/L but for water, which is pure. Against eight measured equilibria, ωB97M-V's net reactions are 28 kJ/mol (109%) too favourable for the four in which HF replaces a borate's OH, and 6 (47%) off on average for the rest. Against the NBS tables (Wagman et al., J. Phys. Chem. Ref. Data 11, Suppl. 2, 1982), ωB97M-V in SMD hydrates a lone HF 14 kJ/mol (43%) too weakly, and a water 4 kJ/mol (16%) too strongly, which by itself makes the side with HF too high.", "smiles": "F + [OH][Ge]([OH])([OH])[SiH3] >> [OH][Ge]([OH])([OH])[F] + [SiH4]", "free_energy_at_25_C_kJ_per_mol": {"ωB97M-V": -53.8, "PBE0-D3(BJ)": -39.1, "r²SCAN-D4": -53.0, "LC-ωPBE-D3(BJ)": -48.1, "CCSD(T)": -46.5, "ωB97M-V in C-PCM": -54.9}, "energy_without_thermal_terms_by_ωB97M-V_kJ_per_mol": -44.2}, "starts_in_the_search": 8002, "series": ["Ge–SiH₃, with OH or SiH₃ on the centre, in which what changes is the number of SiH₃ groups on the centre", "Ge–SiH₃, with H or OH on the centre, in which what changes is the number of OH groups on the centre", "Ge–SiH₃, with OH or F on the centre, in which what changes is the number of F groups on the centre", "M(OH)₃–M′H₃, in which what changes is the elements M and M′", "Ge(OH)₃–SiH₃ with each etchant"], "structures_ang": {"the separate cluster": ["O -1.385 -1.308 1.090", "Ge -0.523 0.125 0.419", "O -1.978 1.059 -0.066", "O 0.119 1.086 1.810", "Si 1.091 -0.348 -1.293", "H -0.780 -2.038 1.298", "H -1.753 1.912 -0.469", "H 1.022 0.824 2.055", "H 0.416 -1.147 -2.342", "H 2.199 -1.111 -0.672", "H 1.572 0.945 -1.831"], "the reactants' complex": ["O -1.741 -0.597 -0.580", "Ge -0.208 -1.490 -0.265", "O 0.099 -1.487 1.503", "O 1.139 -0.601 -1.074", "Si -0.359 -3.707 -1.135", "F 0.266 0.947 2.374", "O -0.051 3.276 -0.847", "O -1.726 1.744 0.851", "O 1.751 1.646 0.422", "H -1.775 0.262 -0.080", "H 0.165 -0.557 1.873", "H 1.411 0.204 -0.568", "H -0.592 -3.625 -2.597", "H 0.915 -4.411 -0.856", "H -1.488 -4.400 -0.472", "H -0.125 2.964 -1.762", "H 0.693 2.754 -0.461", "H -1.263 2.349 0.231", "H -1.014 1.474 1.490", "H 2.657 1.851 0.694", "H 1.243 1.405 1.257"], "saddle 1": ["O -1.059 2.059 -0.613", "Ge -0.767 0.268 -0.434", "O -0.911 0.128 1.378", "O 0.985 0.236 -0.893", "Si -2.332 -0.887 -1.795", "F -0.556 -2.136 0.081", "O 1.841 -2.411 -0.652", "O 0.681 1.802 2.833", "O 2.225 2.304 0.525", "H -0.348 2.579 -0.204", "H -0.811 -0.828 1.547", "H 1.383 -0.666 -0.856", "H -1.598 -1.818 -2.680", "H -3.294 -1.606 -0.930", "H -3.076 0.091 -2.634", "H 1.877 1.565 -0.022", "H 0.875 -2.439 -0.363", "H 1.164 1.274 3.487", "H 0.102 1.153 2.359", "H 1.754 2.189 1.379", "H 1.867 -2.857 -1.512"], "intermediate 1": ["O 0.196 0.180 1.289", "Ge -0.907 -0.661 -0.011", "O 0.407 -1.874 -0.415", "O -0.841 0.893 -0.974", "Si -2.809 -1.274 1.304", "F -1.902 -1.412 -1.556", "O 2.044 2.119 1.235", "O 2.712 -0.698 -1.482", "O 1.664 1.924 -1.520", "H 0.382 -0.417 2.029", "H 0.068 -2.466 -1.106", "H -1.364 0.762 -1.781", "H -3.081 -2.723 1.127", "H -3.981 -0.496 0.829", "H -2.594 -0.993 2.746", "H 1.341 1.413 1.288", "H 1.649 2.901 1.649", "H 2.426 0.240 -1.552", "H 1.926 -1.145 -1.094", "H 1.916 2.146 -0.595", "H 0.745 1.582 -1.410"], "saddle 2": ["O 0.317 -1.132 -2.679", "Ge 1.354 -0.659 -1.316", "O 1.018 -1.328 0.291", "O 2.033 0.966 -1.274", "Si -1.796 0.795 -0.961", "F 2.809 -1.572 -1.793", "O 1.043 2.492 0.723", "O -1.421 -2.432 0.551", "O 1.273 0.375 2.443", "H -0.518 -0.631 -2.495", "H 0.128 -1.774 0.367", "H 1.647 1.543 -0.556", "H -1.573 2.036 -0.102", "H -2.952 1.343 -1.786", "H -2.645 0.032 0.060", "H 0.096 2.521 0.496", "H -1.978 -1.643 0.400", "H -1.608 -2.695 1.466", "H 1.099 1.806 1.435", "H 1.169 -0.283 1.714", "H 0.504 0.239 3.016"], "intermediate 2": ["O 0.221 -0.731 -2.276", "Ge 1.594 -0.871 -1.180", "O 1.186 -1.642 0.360", "O 2.574 0.568 -0.946", "Si -2.187 0.968 -0.770", "F 2.704 -1.949 -2.025", "O 1.164 2.231 0.630", "O -1.416 -2.258 0.207", "O 1.034 0.190 2.460", "H -0.575 -0.324 -1.801", "H 0.238 -1.968 0.349", "H 2.083 1.243 -0.394", "H -3.074 0.971 0.466", "H -1.420 2.253 -0.459", "H -3.182 1.566 -1.751", "H 0.278 2.297 0.228", "H -1.670 -1.380 -0.176", "H -1.862 -2.291 1.069", "H 1.052 1.578 1.365", "H 1.092 -0.512 1.770", "H 0.167 0.063 2.873"], "saddle 3": ["O 1.899 -0.831 1.688", "Ge 0.411 -1.325 0.896", "O 0.774 -1.632 -0.827", "O -0.980 -0.305 1.158", "Si -3.249 -0.657 -0.915", "F 0.103 -2.922 1.601", "O 2.206 0.569 -1.854", "O -0.251 2.352 1.178", "O 2.393 1.622 0.721", "H 2.156 0.091 1.392", "H -0.032 -1.767 -1.356", "H -1.818 -0.446 0.393", "H -4.501 -1.408 -0.508", "H -2.907 -1.405 -2.190", "H -3.875 0.588 -1.511", "H 1.734 -0.250 -1.582", "H 3.051 0.262 -2.216", "H -0.413 2.708 2.064", "H -0.575 1.418 1.213", "H 1.491 1.990 0.882", "H 2.383 1.348 -0.227"], "the products' complex": ["O 1.795 0.084 0.245", "Ge 1.112 -0.137 -1.426", "O 2.274 -0.579 -2.743", "O 0.656 -1.912 -1.102", "Si -1.794 1.909 1.400", "F 1.485 1.703 -1.755", "O -0.623 0.193 -1.801", "O 0.342 -0.873 2.430", "O -1.360 -2.289 0.663", "H 2.093 1.002 0.351", "H 2.678 0.228 -3.098", "H 1.423 -2.429 -0.815", "H -2.313 0.599 0.945", "H -2.638 2.991 0.830", "H -1.856 1.982 2.881", "H -0.396 2.095 0.950", "H -0.728 1.136 -2.001", "H 0.885 -0.493 1.704", "H -0.333 -1.392 1.943", "H -2.052 -1.657 0.420", "H -0.649 -2.160 -0.021"]}, "run_times": ["search by a learned potential (OrbMol-v2) plus a model of solvation, 3 runs (10 to 21 atoms): 84 to 1,156 s each on 16 vCPUs (AMD EPYC, Intel Xeon).", "convergence of saddles, with the descents to their ends, by B3LYP-D4 in C-PCM water, in PySCF, 5 runs (21 atoms): 395 to 723 s each on 8 vCPUs (AMD EPYC).", "relaxation of the lowest candidates by B3LYP-D4 in C-PCM water, in PySCF, 4 runs (21 atoms): 244 to 338 s each on 8 vCPUs (AMD EPYC, Intel Xeon).", "vibrations by B3LYP-D4 in C-PCM water, in PySCF, 7 runs (21 atoms): 374 to 617 s each on 16 vCPUs (AMD EPYC, Intel Xeon).", "relaxation of the lowest candidates by B3LYP-D4 in C-PCM water, in PySCF, 5 runs (2 to 11 atoms): 12 to 149 s each on 4 vCPUs (AMD EPYC, Intel Xeon).", "vibrations by B3LYP-D4 in C-PCM water, in PySCF, 5 runs (2 to 11 atoms): 7 to 236 s each on 4 vCPUs (AMD EPYC, Intel Xeon).", "search by a learned potential (OrbMol-v2) plus a model of solvation, 3 runs (2 to 8 atoms): 11 to 182 s each on 4 vCPUs (AMD EPYC).", "def2-TZVPD single points in PySCF, in four functionals in SMD water, and in ωB97M-V also in C-PCM and a vacuum, 12 runs (2 to 21 atoms): 11 to 543 s each on 4 vCPUs (AMD EPYC, Intel Xeon)."]}